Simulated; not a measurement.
{"formula": "C10H16ClNO4", "space_group": "P2_1/m", "property": "orbital make-up of the electronic states", "method": {"name": "r²SCAN+rVV10, with Löwdin's projections of the states", "program": "our DFT code", "known_error": "In our tests on 61 crystals, our DFT code and VASP agreed within 0.05 eV on a centre and 1 point on a share nine times in ten, but another choice of orbitals often changes a share by 10 to 60% of itself, and typically moves a centre by 0.1 eV, or by 0.3 for an early metal's d and 0.7 for a metal's p."}, "notes": ["Our DFT code projects the states on free atoms' orbitals, made orthogonal by Löwdin's method, and our own script averages over energy, so counts and shares are approximate.", "A shell's centre is the mean energy of the middle 80% of its filled states, over all its element's atoms, and its marks are the means around their 10% and 90% points. Its count includes its share of the bonds, so a formally empty shell has one too.", "What a shell has below the lowest energy that is counted, as in the 2s bands of N, O and F, is left out, so its count can be short.", "Energies are from the valence-band top, and states are counted down to −12 eV. A shell may have gaps between its marks, so its centre is a mean and needn't be a level. Weight in a distant band can pull a mark far out, and the centre too.", "The shares of the highest filled and the lowest empty state are means over any states that are degenerate with them. Those within 0.3 eV can differ, since a flatter band nearby can outweigh that state.", "The rest of the states lies in shells that aren't named, such as most elements' outer s, or in no orbital, as between the atoms.", "The remaining notes are on the crystal's structure and ground state.", "In a crystal of molecules, the gap in r²SCAN+rVV10 was typically 35 to 45% narrower than by G₀W₀ in our tests."], "values": {"filled_shells": {"C 2p": {"electrons_per_atom": 3.0, "centre_eV": -4.07, "lower_mark_eV": -8.5, "upper_mark_eV": -1.0}, "H 1s": {"electrons_per_atom": 0.7, "centre_eV": -5.01, "lower_mark_eV": -9.5, "upper_mark_eV": -2.0}, "O 2p": {"electrons_per_atom": 4.7, "centre_eV": -3.29, "lower_mark_eV": -8.0, "upper_mark_eV": -0.9}, "N 2p": {"electrons_per_atom": 3.9, "centre_eV": -7.86, "lower_mark_eV": -9.6, "upper_mark_eV": -4.9}, "Cl 3p": {"electrons_per_atom": 1.4, "centre_eV": -7.78, "lower_mark_eV": -8.4, "upper_mark_eV": -6.2}}, "shares_within_0.3_eV_of_the_valence_band_top_percent": {"C 2p": 93, "H 1s": 3, "O 2p": 2, "N 2p": 1, "the rest": 1}, "shares_within_0.3_eV_of_the_conduction_band_bottom_percent": {"C 2p": 90, "H 1s": 3, "the rest": 7}, "shares_of_the_highest_filled_state_percent": {"C 2p": 94, "H 1s": 3, "O 2p": 1, "N 2p": 1, "the rest": 1}, "shares_of_the_lowest_empty_state_percent": {"C 2p": 91, "H 1s": 1, "the rest": 8}}, "structure": {"cell": {"a": 4.697, "b": 7.767, "c": 15.53, "beta": 97.54}, "sites": [["C", "2e", 0.0254, 0.25, 0.4696], ["C", "2e", 0.1612, 0.25, 0.3858], ["C", "2e", 0.1273, 0.25, 0.6357], ["C", "2e", 0.2517, 0.25, 0.5493], ["C", "2e", 0.3637, 0.25, 0.7107], ["C", "2e", 0.833, 0.25, 0.8396], ["C", "4f", 0.2818, 0.594, 0.1912], ["C", "4f", 0.5172, 0.5956, 0.2556], ["H", "2e", 0.0095, 0.25, 0.9689], ["H", "2e", 1.0021, 0.25, 0.3279], ["H", "4f", -0.0094, 0.1366, 0.6389], ["H", "4f", 0.1143, 0.6373, 0.5283], ["H", "4f", 0.2011, 0.1408, 0.9071], ["H", "4f", 0.1907, 0.0264, 0.1655], ["H", "4f", 0.2974, 0.1366, 0.3825], ["H", "4f", 0.392, 0.1374, 0.5471], ["H", "4f", 0.3901, 0.5259, 0.7204], ["O", "2e", 0.3577, 0.25, 0.0815], ["O", "2e", 0.7885, 0.25, 0.1792], ["O", "4f", 0.2363, 0.5987, 0.9544], ["N", "2e", 0.0779, 0.25, 0.9086], ["Cl", "2e", 0.6666, 0.25, 0.0892]], "relaxed_in": "r²SCAN+rVV10", "starting_structure": "a measured one from the Crystallography Open Database"}, "ground_state": {"method": "r²SCAN+rVV10", "program": "our DFT code", "energy_above_hull_meV_per_atom": 406, "magnetic_order": "none"}, "notes_on_the_results": {"notes": ["The remaining notes are on the crystal's structure and ground state.", "Its volume ends 6% smaller than in the measured structure from which it began. The calculation leaves out thermal and zero-point expansion."]}, "run_times": {"this_property": ["Our DFT code, r²SCAN+rVV10 single point with density of states (64 atoms, 72 k-points, 336-point k-mesh for the density of states): 75 s on 16 vCPUs (AMD EPYC)."]}}